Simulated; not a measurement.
{"material": "amorphous SiO₂/largely crystalline HfO₂ with an oxide layer of 50% Ra and 50% Zr", "family": "dipole layers between amorphous silica and largely crystalline hafnia", "design": {"dopant": "Zr", "codopant": "Ra", "share": 50}, "added_cations_1e14_per_cm2": {"Ra": 3.63, "Zr": 3.63}, "method": "Learned potentials made this structure. NEP89 quenched the two films, and PET-MAD relaxed them, and then, with every mass set to 25 u, melted the middle of the stack at 5000 K, held it at 3200 K for 4.5 ps, cooled it to 1400 K in 9 ps and then to 100 K, and relaxed it. r²SCAN at 500 eV (PAW, Γ point, dipole correction) then relaxed it for up to 12 steps, towards 0.12 eV/Å. Atoms tagged 0 stayed where the potentials put them, and those tagged 2 moved as one body. The undoped stacks' and crystalline oxides' values were calculated beforehand in the DFT code, with the same PAW files. A threshold shift is the vacuum step of a blank, which is the same stack with a layer of HfO₂, less this stack's.", "check_against_measurements": "This method missed its check: for six elements, differences between mean shifts were 0.32 V off, where 0.25 was allowed and predicting no change gives 0.44. That supports a large change's direction, and not its size. The other quantities are unchecked. No measured shift was compared for Ra. No measured shift was compared for Zr.", "limits": "There is no silicon channel, gate metal or fixed charge, and the layer was put at the interface by hand. The potentials have no explicit long-range electrostatics. PET-MAD's energies favour large dipoles more than r²SCAN's do, so it probably exaggerates differences between layers. The slab's free faces can set its gap. The melt's height is fixed by an assumed volume for each oxide, which the added thickness mostly repeats.", "note": "This is one small glass. Its step scatters from glass to glass by 0.6 to 1.2 V, depending on the layer, so only the mean of many is a prediction. A state's shares are as the DFT code divides it among the atoms, and another division would give other shares.", "zero_of_the_shifts": "The blank only adds HfO₂ to HfO₂, which should shift nothing, yet its vacuum step lies 0.26 ± 0.05 V from that of the stack with no layer, for an unknown cause. So the zero of these shifts is unsure by about that much, and those from the blank were mostly more negative than the measured ones.", "threshold_shift_of_all_cells_V": {"mean": -0.737, "standard_error": 0.071, "cells": 128, "mean_from_the_stack_with_no_layer": -0.472}, "r2SCAN": {"vacuum_step_hafnia_less_silica_eV": -0.712, "slab_gap_eV": 4.067, "highest_filled_state_shares": {"Si": 0.0, "O": 0.95, "Hf": 0.02, "Zr": 0.02, "Ra": 0.0}, "lowest_empty_state_shares": {"Si": 0.01, "O": 0.49, "Hf": 0.42, "Zr": 0.06, "Ra": 0.03}, "threshold_shift_V": -1.221, "largest_force_left_eV_per_angstrom": 0.06, "dopants": {"Ra": {"effective_coordination_number": 5.97, "oxygen_bond_angstrom": 2.82, "share_of_its_oxygens_on_Si": 0.3, "share_of_its_oxygens_on_Hf": 0.7}, "Zr": {"effective_coordination_number": 5.64, "oxygen_bond_angstrom": 2.082, "share_of_its_oxygens_on_Si": 0.32, "share_of_its_oxygens_on_Hf": 0.63}}, "Si_O_Si_bridges": 44, "oxygens_on_one_Si": 8, "O_O_bonds": 0}, "structure_from_the_learned_potentials": {"cell_angstrom": [10.5, 10.5, 30.0], "elements": "Si O O O O Si Si O O O Si O Si O O Si Si O Si Si O O O O O O O Si O O Si O O O O O O O Si O Si Si O O Si O Si O O O O Si O O O O Si O O O Si O O Si O O Si O O Si Si Si O Hf Hf O O O O O O O O Hf O Hf O O O O O Hf O Hf O Hf O O O O O Hf Hf O O Hf Hf O O O O O Hf Hf O O O O Hf Hf O O O O Hf Hf O O O O Hf Hf O O Hf Hf O Hf Hf O O O Hf O O Zr O Zr O O Ra Ra Ra Zr O O O O O Ra O O O Zr", "tags": "00000101101101110010101010110010110000110110010101101101111000011010010022122212111111222121212112212111221211122211112212211211122222211221221111111111111111111111", "positions_angstrom": [[2.89, 8.423, 5.95], [7.888, 6.806, 6.298], [8.286, 2.009, 7.276], [9.665, 8.575, 5.802], [4.387, 8.602, 5.375], [9.479, 2.954, 11.522], [6.776, 9.222, 8.831], [4.127, 3.532, 9.921], [1.797, 4.964, 10.868], [8.072, 8.752, 7.968], [2.945, 8.11, 13.455], [9.943, 7.008, 10.478], [1.938, 3.24, 7.017], [7.208, 0.059, 9.671], [0.041, 9.597, 16.046], [8.941, 5.754, 10.083], [1.843, 8.073, 8.491], [3.144, 2.26, 6.537], [5.806, 7.869, 14.097], [1.388, 6.0, 6.492], [6.003, 2.154, 10.68], [4.971, 0.527, 5.785], [2.582, 6.891, 12.389], [1.742, 9.541, 5.593], [10.386, 8.369, 12.703], [8.966, 5.626, 8.486], [5.884, 9.453, 14.541], [9.721, 8.452, 11.25], [0.643, 9.047, 7.95], [0.4, 2.81, 6.713], [0.435, 0.749, 10.192], [2.182, 4.626, 6.254], [6.155, 8.148, 9.876], [0.288, 2.103, 11.109], [7.006, 9.18, 5.54], [5.868, 2.868, 6.229], [1.496, 6.551, 8.023], [10.315, 5.756, 6.194], [2.595, 0.336, 12.094], [7.507, 6.113, 10.762], [8.16, 8.385, 6.373], [7.001, 0.948, 11.022], [8.323, 1.802, 11.528], [10.125, 0.452, 6.322], [8.85, 5.644, 6.863], [2.011, 0.4, 10.55], [0.329, 9.528, 6.412], [1.965, 7.949, 10.105], [4.987, 1.571, 8.288], [10.146, 9.875, 10.563], [4.196, 7.54, 14.279], [9.874, 1.693, 7.294], [3.319, 9.413, 12.519], [3.413, 4.835, 15.553], [2.157, 7.042, 5.515], [6.02, 7.494, 12.512], [6.907, 7.568, 11.188], [3.529, 5.963, 9.695], [6.36, 0.182, 12.245], [5.635, 9.435, 7.705], [4.702, 1.822, 6.696], [6.578, 3.609, 8.591], [3.113, 8.473, 7.567], [2.446, 6.542, 10.813], [9.621, 3.396, 13.083], [1.97, 3.516, 8.602], [2.835, 4.434, 9.655], [10.328, 1.296, 8.779], [8.047, 4.34, 6.399], [5.41, 2.742, 9.345], [7.188, 3.207, 7.121], [5.518, 9.542, 6.091], [3.515, 2.041, 22.798], [0.014, 0.57, 24.191], [2.227, 5.032, 17.045], [7.01, 2.04, 22.802], [5.26, 4.528, 24.568], [5.265, 6.969, 24.618], [7.084, 0.668, 19.901], [5.266, 9.777, 24.564], [1.764, 0.663, 17.692], [9.007, 5.597, 20.724], [7.363, 3.388, 19.563], [3.791, 4.93, 20.547], [8.628, 3.067, 16.174], [0.304, 4.804, 20.473], [0.011, 4.568, 22.611], [0.009, 7.292, 22.805], [0.02, 9.819, 22.606], [1.754, 0.573, 20.604], [1.767, 9.774, 24.562], [3.43, 9.891, 20.457], [3.512, 4.569, 22.612], [7.029, 9.309, 20.392], [0.012, 2.043, 22.804], [7.316, 5.272, 19.858], [10.027, 0.783, 19.355], [3.513, 7.289, 22.808], [8.76, 4.528, 24.566], [7.15, 8.744, 18.548], [7.017, 7.287, 22.799], [3.666, 1.378, 17.11], [0.102, 9.743, 20.432], [4.177, 0.826, 19.258], [1.767, 1.716, 24.614], [3.515, 0.57, 24.189], [8.488, 2.333, 14.343], [8.759, 6.972, 24.625], [5.474, 5.927, 20.33], [0.497, 8.721, 18.708], [10.222, 3.366, 18.997], [3.519, 9.814, 22.607], [7.013, 5.822, 24.195], [8.761, 3.158, 23.093], [1.782, 8.555, 20.978], [2.116, 7.17, 17.062], [0.48, 5.711, 18.596], [4.881, 3.24, 20.86], [7.012, 0.572, 24.193], [8.762, 8.408, 23.09], [7.884, 5.486, 17.918], [1.76, 4.524, 24.566], [8.767, 9.781, 24.558], [5.164, 8.813, 20.945], [9.543, 4.44, 17.451], [1.762, 8.405, 23.09], [8.871, 8.732, 20.959], [1.731, 3.312, 20.81], [3.974, 1.818, 15.174], [5.26, 1.721, 24.621], [5.262, 3.16, 23.093], [5.266, 8.406, 23.092], [1.756, 6.966, 24.62], [7.013, 9.818, 22.61], [0.008, 5.82, 24.196], [5.833, 2.107, 19.495], [3.202, 8.726, 18.85], [1.763, 3.158, 23.091], [3.51, 5.82, 24.198], [1.929, 5.948, 20.839], [8.761, 1.72, 24.62], [7.014, 4.565, 22.611], [1.236, 1.945, 19.205], [3.679, 9.94, 16.485], [0.497, 4.579, 16.11], [1.836, 9.186, 16.886], [8.132, 8.58, 11.474], [5.194, 0.74, 13.806], [3.725, 1.42, 12.457], [5.506, 2.27, 17.547], [5.927, 4.39, 15.824], [8.45, 0.191, 17.326], [5.176, 7.818, 17.313], [0.16, 9.768, 14.076], [6.549, 6.907, 15.11], [6.544, 2.235, 14.201], [1.36, 0.578, 13.149], [2.525, 3.08, 17.86], [9.073, 0.524, 14.35], [2.144, 3.515, 13.684], [1.876, 8.597, 14.561], [3.357, 5.638, 18.701], [9.326, 4.279, 10.633], [1.828, 7.244, 19.228]]}, "structure_after_r2SCAN": {"cell_angstrom": [10.5, 10.5, 30.0], "elements": "Si O O O O Si Si O O O Si O Si O O Si Si O Si Si O O O O O O O Si O O Si O O O O O O O Si O Si Si O O Si O Si O O O O Si O O O O Si O O O Si O O Si O O Si O O Si Si Si O Hf Hf O O O O O O O O Hf O Hf O O O O O Hf O Hf O Hf O O O O O Hf Hf O O Hf Hf O O O O O Hf Hf O O O O Hf Hf O O O O Hf Hf O O O O Hf Hf O O Hf Hf O Hf Hf O O O Hf O O Zr O Zr O O Ra Ra Ra Zr O O O O O Ra O O O Zr", "tags": "00000101101101110010101010110010110000110110010101101101111000011010010022122212111111222121212112212111221211122211112212211211122222211221221111111111111111111111", "positions_angstrom": [[2.89, 8.423, 5.95], [7.888, 6.806, 6.298], [8.286, 2.009, 7.276], [9.665, 8.575, 5.802], [4.387, 8.602, 5.375], [9.505, 2.88, 11.521], [6.776, 9.222, 8.831], [4.137, 3.495, 9.928], [1.826, 4.93, 10.86], [8.072, 8.752, 7.968], [3.07, 7.983, 13.442], [9.978, 6.94, 10.43], [1.938, 3.24, 7.017], [7.226, 0.076, 9.603], [0.049, 9.151, 15.983], [8.955, 5.698, 10.086], [1.843, 8.073, 8.491], [3.144, 2.26, 6.537], [5.901, 7.699, 14.102], [1.388, 6.0, 6.492], [6.053, 2.148, 10.685], [4.971, 0.527, 5.785], [2.717, 6.82, 12.333], [1.742, 9.541, 5.593], [10.469, 8.225, 12.62], [8.966, 5.626, 8.486], [5.996, 9.294, 14.496], [9.761, 8.384, 11.201], [0.643, 9.047, 7.95], [0.4, 2.81, 6.713], [0.46, 0.697, 10.18], [2.182, 4.626, 6.254], [6.179, 8.136, 9.868], [0.334, 2.051, 11.101], [7.006, 9.18, 5.54], [5.868, 2.868, 6.229], [1.496, 6.551, 8.023], [10.315, 5.756, 6.194], [2.633, 0.221, 12.079], [7.523, 6.07, 10.741], [8.16, 8.385, 6.373], [7.018, 0.9, 10.991], [8.367, 1.706, 11.494], [10.125, 0.452, 6.322], [8.85, 5.644, 6.863], [2.033, 0.303, 10.528], [0.329, 9.528, 6.412], [1.988, 7.917, 10.098], [4.987, 1.571, 8.288], [10.167, 9.816, 10.514], [4.288, 7.388, 14.284], [9.874, 1.693, 7.294], [3.428, 9.331, 12.544], [3.41, 4.429, 15.56], [2.157, 7.042, 5.515], [6.05, 7.425, 12.481], [6.936, 7.532, 11.171], [3.539, 5.923, 9.637], [6.363, 0.035, 12.127], [5.635, 9.435, 7.705], [4.702, 1.822, 6.696], [6.578, 3.609, 8.591], [3.113, 8.473, 7.567], [2.485, 6.502, 10.782], [9.647, 3.251, 13.094], [1.97, 3.516, 8.602], [2.854, 4.4, 9.657], [10.328, 1.296, 8.779], [8.047, 4.34, 6.399], [5.43, 2.724, 9.36], [7.188, 3.207, 7.121], [5.518, 9.542, 6.091], [3.477, 1.447, 22.748], [-0.024, -0.024, 24.141], [2.198, 4.517, 17.018], [6.973, 1.446, 22.752], [5.222, 3.934, 24.518], [5.228, 6.375, 24.568], [7.069, 0.063, 19.776], [5.229, 9.183, 24.514], [1.731, 0.184, 17.609], [8.982, 5.072, 20.711], [7.329, 2.857, 19.657], [3.712, 4.312, 20.494], [8.572, 2.659, 16.14], [0.264, 4.261, 20.437], [-0.026, 3.974, 22.56], [-0.029, 6.698, 22.755], [-0.018, 9.226, 22.556], [1.718, 0.006, 20.536], [1.729, 9.181, 24.512], [3.405, 9.337, 20.404], [3.474, 3.975, 22.562], [6.99, 8.725, 20.331], [-0.025, 1.449, 22.754], [7.273, 4.742, 19.882], [9.984, 0.242, 19.312], [3.475, 6.696, 22.758], [8.723, 3.934, 24.516], [7.103, 8.057, 18.55], [6.979, 6.694, 22.749], [3.668, 0.884, 17.095], [0.054, 9.193, 20.369], [4.144, 0.305, 19.24], [1.729, 1.122, 24.564], [3.478, -0.024, 24.139], [8.519, 2.06, 14.283], [8.721, 6.378, 24.575], [5.395, 5.317, 20.322], [0.454, 8.197, 18.65], [10.192, 2.845, 18.947], [3.481, 9.22, 22.557], [6.975, 5.228, 24.145], [8.723, 2.564, 23.043], [1.744, 7.992, 20.93], [2.057, 6.66, 17.01], [0.409, 5.215, 18.573], [4.826, 2.633, 20.824], [6.974, -0.022, 24.143], [8.724, 7.814, 23.04], [7.809, 4.935, 17.931], [1.722, 3.93, 24.516], [8.729, 9.187, 24.508], [5.122, 8.252, 20.899], [9.516, 3.964, 17.442], [1.724, 7.812, 23.04], [8.836, 8.176, 20.918], [1.694, 2.759, 20.773], [4.0, 1.411, 15.169], [5.223, 1.127, 24.57], [5.224, 2.566, 23.043], [5.228, 7.812, 23.041], [1.719, 6.373, 24.57], [6.976, 9.224, 22.56], [-0.03, 5.226, 24.146], [5.846, 1.541, 19.463], [3.152, 8.207, 18.793], [1.726, 2.564, 23.04], [3.472, 5.226, 24.148], [1.882, 5.393, 20.802], [8.723, 1.127, 24.57], [6.976, 3.972, 22.561], [1.182, 1.387, 19.161], [3.693, 9.462, 16.504], [0.472, 4.066, 16.08], [1.838, 8.694, 16.853], [8.18, 8.523, 11.435], [5.206, 0.524, 13.747], [3.748, 1.329, 12.39], [5.511, 1.772, 17.536], [5.935, 3.912, 15.873], [8.388, -0.502, 17.211], [5.083, 7.142, 17.296], [0.22, 9.535, 14.072], [6.654, 6.689, 15.052], [6.585, 1.997, 14.09], [1.396, 0.409, 13.132], [2.515, 2.584, 17.863], [9.13, 0.265, 14.333], [2.085, 3.282, 13.617], [1.943, 8.374, 14.512], [3.308, 5.139, 18.675], [9.332, 4.212, 10.631], [1.789, 6.712, 19.184]]}, "run_times": ["melt and quench of 2 cells with the learned potential PET-MAD, 64 runs (164 atoms): 1,951 to 5,797 s each on 4 vCPUs (AMD EPYC, Intel Xeon).", "r²SCAN relaxation, 128 runs (164 atoms): 260 to 1,866 s each on 16 vCPUs (AMD EPYC, Intel Xeon).", "HSE06 single point, 4 runs (164 atoms): 632 to 1,075 s each on 16 vCPUs (AMD EPYC, Intel Xeon)."]}